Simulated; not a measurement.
{"formula": "ZrMn6Ge6", "space_group": "P6/mmm", "property": "Bader charges", "method": {"name": "r²SCAN, with Bader's analysis of the density", "program": "our DFT code", "known_error": "In our tests on over 100 crystals, our DFT code's and VASP's mean charges of an element differed by 0.01 e in the median, and by about 0.3 e at most, in perchlorates, where our DFT code's match a calculation with all the electrons."}, "notes": ["Sites are numbered by element in the order of the structure's list, and are given only where an element's atoms differ by 0.05 e or more.", "A Bader charge is not an oxidation state: in a salt it's usually smaller, and in an alloy it also counts how the atoms share the space.", "Our own script averages the atoms' charges, and gives any maximum of the density on a bond between two like atoms of a non-metal or metalloid to those atoms.", "Electrons between the atoms, as in an electride, count as an atom's unless the density has a maximum there.", "The remaining notes are on the crystal's structure and ground state.", "r²SCAN can give a metal moments that are too large, or that the real one lacks, and can choose the wrong order."], "structure": {"cell": {"a": 5.104, "c": 8.147}, "sites": [["Zr", "1a", 0, 0, 0], ["Mn", "6i", 0.5, 0, 0.2499], ["Ge", "2c", "1/3", "2/3", 0], ["Ge", "2d", "1/3", "2/3", 0.5], ["Ge", "2e", 0, 0, 0.3393]], "relaxed_in": "r²SCAN", "starting_structure": "a measured one from the Crystallography Open Database"}, "values": {"mean_charges_e": {"Zr": 1.56, "Mn": 0.26, "Ge": -0.52}, "charges_of_unlike_sites_e": {"Ge1": -0.83, "Ge2": -0.26, "Ge3": -0.47}, "mean_basin_volumes_Å3": {"Zr": 14.0, "Mn": 11.4, "Ge": 16.9}}, "ground_state": {"method": "r²SCAN", "program": "our DFT code", "energy_above_hull_meV_per_atom": 4, "magnetic_order": "antiferromagnetic"}, "run_times": {"this_property": ["Our DFT code, r²SCAN single point with Bader charges (26 atoms, 300 k-points, spin-polarised): 46 s on 16 vCPUs (AMD EPYC)."]}}